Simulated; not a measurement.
{"material": "Zn(0001) on Si-ended Ti₃SiC₂(0001) (312 MAX structure)", "family": "metal films on conducting carbides and nitrides", "design": {"metal": "Zn(0001)", "substrate": "Ti3SiC2(0001):Si"}, "interface": "Zn(0001) on Si-ended Ti₃SiC₂(0001) (312 MAX structure)", "metal_structure": "hcp", "model": "A clean film on a clean face, at 0 K. It is strained to a common cell with at least six of its atoms to a layer, and never to a smaller one or a multiple of that, even where the two lattices match, so it usually meets the face at many different sites. The work of adhesion is the work to part them, or twice the metal's surface energy if that is less. The contact angle follows from it by the Young–Dupré equation.", "method": "r²SCAN+rVV10 with PAW at 450 eV, in the DFT code. The learned potential PET-MAD searched for the face's reconstruction and the film's placing, and DFT relaxed the lowest that it found, with the ceramic's lower half held and the film's outer layers rigid. There is no dipole correction. Each material's crystal and surface energy, and an insulator's band edges, were calculated once beforehand, and aren't among this design's timed runs.", "check_against_measurements": {"summary": "The work of adhesion was compared with published wetting, mostly read at second hand (Samsonov 1980, Xiao 1996, Nicholas 1998, Frage 2002, and others). Nearly all is of liquid drops, whose works were divided by 0.78, the median ratio of the liquids' measured tensions to the calculated surface energies. Only six pairs on these crystals were scored, too few for a verdict. Changes between Ag, Cu, Co and Ni on TiN were 0.89 J/m² off, against 1.68 for predicting none. The one change of substrate was 2.7 J/m² off, against a single doubtful angle for Co on ZrN, so the least change is supported only for a change of metal. On TiN and TiC, Ag, Cu, Co and Sn came out 0.5 to 1.2 J/m² too high. Pairs that reacted in the laboratory or were disputed were left out, though some are allowed here, such as Co on TiC. The angle was not scored, and the height is unchecked. Those six are all on the rock salt structure. Two that were found later, Cu on Mo₂C and Ag on Ti₂SnC, were missed by 0.1 and 0.2 J/m². The second was calculated to wet fully, so its value is just twice silver's surface energy. The other structures are unchecked, as are films of Sb, Bi and compounds.", "properties": {"work of adhesion": {"bar": "missed, with an error in a change of 1.30 J/m² where at most 0.45 was allowed, on 4 independent changes where 8 were needed", "least_change_taken_as_resolved": "1.5 J/m²"}}}, "warnings": ["This face's ending names its highest atoms, or an ionic crystal's highest cation, which needn't make up its whole outer plane."], "caution": "Some of these results are doubtful; see the notes after them.", "work_of_adhesion_J_per_m2": 1.15, "work_to_part_J_per_m2": 1.9, "work_to_part_before_sides_relax_J_per_m2": 2.58, "work_to_part_by_PET_MAD_J_per_m2": 1.93, "given_back_as_sides_relax_J_per_m2": {"film": 0.27, "ceramic": 0.41}, "contact_angle_degrees": 0, "metal_surface_energy_J_per_m2": 0.58, "ceramic_surface_energy_mean_of_both_faces_J_per_m2": 3.21, "first_layer_above_highest_ceramic_atom_angstrom": 2.18, "first_layer_to_nearest_ceramic_atom": {"Zn–Ti": {"least_angstrom": 3.16, "mean_angstrom": 4.39, "film_atoms": 9, "film_atoms_near_the_least": 1, "near_means_within_angstrom": 0.35}, "Zn–C": {"least_angstrom": 4.7, "mean_angstrom": 5.47, "film_atoms": 9, "film_atoms_near_the_least": 1, "near_means_within_angstrom": 0.35}, "Zn–Si": {"least_angstrom": 2.38, "mean_angstrom": 2.5, "film_atoms": 9, "film_atoms_near_the_least": 9, "near_means_within_angstrom": 0.35}}, "in_the_top_angstrom_of_a_cell_of_the_bare_face": "1 Si", "area_angstrom2": 56.8, "film_principal_strains": [0.0315, 0.0315], "angle_as_laid_between_film_shortest_in_plane_bond_and_face_shortest_repeat_degrees": 19.1, "k_mesh": [4, 4, 1], "crystals": ["Ti₃SiC₂ is indexed in P63/mmc, with a = 3.062 Å, c = 17.650 Å, as DFT relaxed it. It started from the Crystallography Open Database's entry 9009647, which PET-MAD relaxed first."], "structure_relaxed_by_PET_MAD": {"cell_angstrom": [[1.531, -7.954, 0.0], [7.654, -2.651, 0.0], [0.0, 0.0, 35.742]], "elements": ["Ti", "Ti", "Ti", "Ti", "Ti", "Ti", "Ti", "C", "C", "C", "C", "C", "C", "C", "Ti", "Ti", "Ti", "Ti", "Ti", "Ti", "Ti", "C", "C", "C", "C", "C", "C", "C", "Ti", "Ti", "Ti", "Ti", "Ti", "Ti", "Ti", "Si", "Si", "Si", "Si", "Si", "Si", "Si", "Ti", "Ti", "Ti", "Ti", "Ti", "Ti", "Ti", "C", "C", "C", "C", "C", "C", "C", "Ti", "Ti", "Ti", "Ti", "Ti", "Ti", "Ti", "C", "C", "C", "C", "C", "C", "C", "Ti", "Ti", "Ti", "Ti", "Ti", "Ti", "Ti", "Si", "Si", "Si", "Si", "Si", "Si", "Si", "Zn", "Zn", "Zn", "Zn", "Zn", "Zn", "Zn", "Zn", "Zn", "Zn", "Zn", "Zn", "Zn", "Zn", "Zn", "Zn", "Zn", "Zn", "Zn", "Zn", "Zn", "Zn", "Zn", "Zn", "Zn", "Zn", "Zn", "Zn", "Zn", "Zn", "Zn", "Zn", "Zn", "Zn", "Zn", "Zn"], "positions_angstrom": [[4.593, -6.186, 5.5], [1.532, -6.186, 5.5], [3.063, -3.534, 5.5], [7.655, -6.186, 5.5], [1.532, -0.883, 5.5], [6.124, -3.534, 5.5], [6.124, -8.837, 5.5], [6.124, -7.069, 6.531], [3.062, -7.069, 6.531], [4.593, -4.418, 6.531], [1.532, -4.418, 6.531], [3.062, -1.767, 6.531], [7.655, -4.418, 6.531], [7.655, -9.721, 6.531], [7.655, -7.953, 7.865], [4.593, -7.953, 7.865], [6.124, -5.302, 7.865], [3.062, -5.302, 7.865], [4.593, -2.651, 7.865], [1.532, -2.651, 7.865], [1.532, -7.953, 7.865], [4.593, -6.186, 9.128], [1.531, -6.186, 9.128], [3.062, -3.534, 9.128], [7.654, -6.186, 9.128], [1.531, -0.883, 9.128], [6.124, -3.534, 9.128], [6.124, -8.837, 9.128], [6.123, -7.07, 10.231], [3.062, -7.07, 10.231], [4.592, -4.418, 10.231], [1.531, -4.418, 10.231], [3.062, -1.767, 10.231], [7.654, -4.418, 10.231], [7.654, -9.721, 10.231], [7.654, -7.954, 12.272], [4.592, -7.954, 12.272], [6.123, -5.303, 12.272], [3.062, -5.303, 12.272], [4.592, -2.651, 12.272], [1.531, -2.651, 12.272], [0.0, 0.0, 12.272], [6.127, -7.071, 14.307], [3.065, -7.07, 14.304], [4.595, -4.416, 14.303], [1.531, -4.418, 14.303], [3.065, -1.764, 14.307], [7.656, -4.418, 14.304], [7.654, -9.721, 14.307], [4.595, -6.191, 15.412], [1.53, -6.186, 15.412], [3.067, -3.534, 15.412], [7.657, -6.19, 15.415], [1.535, -0.884, 15.415], [6.123, -3.535, 15.415], [6.125, -8.839, 15.42], [7.643, -7.964, 16.73], [4.609, -7.958, 16.729], [6.119, -5.308, 16.694], [3.063, -5.303, 16.695], [4.591, -2.635, 16.729], [1.54, -2.653, 16.694], [1.53, -7.945, 16.695], [6.119, -7.094, 18.042], [3.078, -7.071, 17.984], [4.587, -4.408, 17.982], [1.527, -4.434, 17.983], [3.086, -1.764, 18.041], [7.657, -4.421, 17.954], [7.64, -9.706, 18.042], [4.604, -6.148, 19.105], [1.562, -6.212, 19.106], [3.027, -3.546, 19.102], [7.646, -6.168, 19.075], [1.524, -0.901, 19.076], [6.146, -3.536, 19.073], [6.125, -8.837, 19.267], [8.085, -7.708, 21.132], [4.171, -7.699, 21.134], [6.269, -5.132, 21.168], [3.066, -5.294, 21.144], [4.588, -3.147, 21.129], [1.314, -2.607, 21.169], [9.254, -10.832, 21.171], [9.157, -12.383, 23.337], [6.487, -11.324, 23.542], [11.613, -13.266, 23.404], [8.707, -9.812, 23.393], [6.122, -8.841, 22.39], [11.396, -10.589, 23.536], [9.596, -15.216, 23.542], [7.164, -14.063, 23.385], [12.222, -15.912, 23.543], [10.664, -12.037, 25.586], [8.1, -11.248, 25.587], [5.491, -10.235, 25.644], [10.161, -9.446, 25.635], [7.579, -8.678, 25.636], [5.184, -7.64, 25.644], [11.187, -14.729, 25.641], [8.691, -13.868, 25.587], [6.108, -12.979, 25.632], [9.149, -12.383, 27.872], [6.598, -11.499, 27.872], [11.7, -13.267, 27.872], [8.639, -9.732, 27.872], [6.088, -8.848, 27.872], [11.19, -10.615, 27.872], [9.659, -15.034, 27.872], [7.108, -14.15, 27.872], [12.211, -15.918, 27.872], [10.68, -12.088, 30.242], [8.129, -11.205, 30.242], [5.577, -10.321, 30.242], [10.17, -9.437, 30.242], [7.618, -8.553, 30.242], [5.067, -7.669, 30.242], [11.19, -14.74, 30.242], [8.639, -13.856, 30.242], [6.088, -12.972, 30.242]]}, "structure_relaxed_by_DFT": {"cell_angstrom": [[1.531, -7.954, 0.0], [7.654, -2.651, 0.0], [0.0, 0.0, 35.742]], "elements": ["Ti", "Ti", "Ti", "Ti", "Ti", "Ti", "Ti", "C", "C", "C", "C", "C", "C", "C", "Ti", "Ti", "Ti", "Ti", "Ti", "Ti", "Ti", "C", "C", "C", "C", "C", "C", "C", "Ti", "Ti", "Ti", "Ti", "Ti", "Ti", "Ti", "Si", "Si", "Si", "Si", "Si", "Si", "Si", "Ti", "Ti", "Ti", "Ti", "Ti", "Ti", "Ti", "C", "C", "C", "C", "C", "C", "C", "Ti", "Ti", "Ti", "Ti", "Ti", "Ti", "Ti", "C", "C", "C", "C", "C", "C", "C", "Ti", "Ti", "Ti", "Ti", "Ti", "Ti", "Ti", "Si", "Si", "Si", "Si", "Si", "Si", "Si", "Zn", "Zn", "Zn", "Zn", "Zn", "Zn", "Zn", "Zn", "Zn", "Zn", "Zn", "Zn", "Zn", "Zn", "Zn", "Zn", "Zn", "Zn", "Zn", "Zn", "Zn", "Zn", "Zn", "Zn", "Zn", "Zn", "Zn", "Zn", "Zn", "Zn", "Zn", "Zn", "Zn", "Zn", "Zn", "Zn"], "positions_angstrom": [[4.593, -6.186, 5.5], [1.532, -6.186, 5.5], [3.063, -3.534, 5.5], [7.655, -6.186, 5.5], [1.532, -0.883, 5.5], [6.124, -3.534, 5.5], [6.124, -8.837, 5.5], [6.124, -7.069, 6.531], [3.062, -7.069, 6.531], [4.593, -4.418, 6.531], [1.532, -4.418, 6.531], [3.062, -1.767, 6.531], [7.655, -4.418, 6.531], [7.655, -9.721, 6.531], [7.655, -7.953, 7.865], [4.593, -7.953, 7.865], [6.124, -5.302, 7.865], [3.062, -5.302, 7.865], [4.593, -2.651, 7.865], [1.532, -2.651, 7.865], [1.532, -7.953, 7.865], [4.593, -6.186, 9.128], [1.531, -6.186, 9.128], [3.062, -3.534, 9.128], [7.654, -6.186, 9.128], [1.531, -0.883, 9.128], [6.124, -3.534, 9.128], [6.124, -8.837, 9.128], [6.123, -7.07, 10.231], [3.062, -7.07, 10.231], [4.592, -4.418, 10.231], [1.531, -4.418, 10.231], [3.062, -1.767, 10.231], [7.654, -4.418, 10.231], [7.654, -9.721, 10.231], [7.654, -7.954, 12.272], [4.592, -7.954, 12.272], [6.123, -5.303, 12.272], [3.062, -5.303, 12.272], [4.592, -2.651, 12.272], [1.531, -2.651, 12.272], [0.0, 0.0, 12.272], [6.121, -7.074, 14.305], [3.062, -7.071, 14.302], [4.59, -4.417, 14.302], [1.526, -4.421, 14.303], [3.062, -1.766, 14.305], [7.651, -4.419, 14.297], [7.649, -9.721, 14.304], [4.591, -6.187, 15.416], [1.528, -6.188, 15.416], [3.059, -3.535, 15.415], [7.65, -6.188, 15.414], [1.53, -0.885, 15.414], [6.121, -3.534, 15.414], [6.121, -8.838, 15.426], [7.643, -7.964, 16.704], [4.602, -7.958, 16.705], [6.118, -5.305, 16.678], [3.059, -5.304, 16.686], [4.586, -2.641, 16.703], [1.528, -2.654, 16.678], [1.53, -7.954, 16.677], [6.116, -7.088, 18.011], [3.066, -7.072, 17.965], [4.585, -4.415, 17.964], [1.524, -4.427, 17.964], [3.073, -1.764, 18.011], [7.651, -4.42, 17.943], [7.638, -9.713, 18.009], [4.591, -6.166, 19.08], [1.544, -6.202, 19.078], [3.038, -3.547, 19.076], [7.645, -6.176, 19.052], [1.52, -0.895, 19.053], [6.133, -3.538, 19.049], [6.121, -8.84, 19.22], [8.026, -7.744, 21.098], [4.216, -7.733, 21.099], [6.24, -5.172, 21.126], [3.052, -5.308, 21.089], [4.59, -3.097, 21.093], [1.354, -2.617, 21.128], [9.23, -10.769, 21.128], [9.165, -12.371, 23.314], [6.506, -11.353, 23.472], [11.594, -13.276, 23.405], [8.716, -9.815, 23.4], [6.114, -8.85, 22.378], [11.374, -10.596, 23.472], [9.596, -15.178, 23.473], [7.171, -14.029, 23.402], [12.222, -15.916, 23.47], [10.682, -12.044, 25.553], [8.105, -11.225, 25.554], [5.532, -10.246, 25.566], [10.196, -9.443, 25.572], [7.598, -8.626, 25.577], [5.158, -7.649, 25.574], [11.188, -14.746, 25.56], [8.689, -13.873, 25.552], [6.099, -12.949, 25.572], [9.155, -12.381, 27.774], [6.604, -11.497, 27.774], [11.706, -13.265, 27.774], [8.645, -9.73, 27.774], [6.094, -8.846, 27.774], [11.196, -10.613, 27.774], [9.665, -15.032, 27.774], [7.114, -14.149, 27.774], [12.216, -15.916, 27.774], [10.686, -12.086, 30.144], [8.134, -11.203, 30.144], [5.583, -10.319, 30.144], [10.176, -9.435, 30.144], [7.624, -8.551, 30.144], [5.073, -7.668, 30.144], [11.196, -14.738, 30.144], [8.645, -13.854, 30.144], [6.093, -12.97, 30.144]]}, "work_of_adhesion_is_capped": "The calculated work to part is larger than the metal's own work of cohesion, so the work of adhesion is the latter. The work to part is the interface's, and a margin of under about 0.1 J/m² doesn't settle which would break first.", "notes_on_the_results": {"known_limit": "The work to part is the strained film's, while the metal's surface energy is the unstrained one. The contact angle, the cap on the work of adhesion and any interface energy therefore mix the two, and may be biased where the strain changes the film's area by over 5%, as it does in this cell. The size of that bias wasn't calculated. "}, "run_times": ["search of a film's placings with PET-MAD (120 atoms): 135 s on 16 vCPUs (AMD EPYC).", "r²SCAN+rVV10 relaxation of a slab, 5 runs (36 to 120 atoms): 59 to 2,205 s each on 16 vCPUs (Intel Xeon)."]}